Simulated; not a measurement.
{"formula": "Hf4C3O", "space_group": "Cmmm", "property": "surface energy and work function", "of": {"face": "(2 0 1)", "termination": "Hf4C3O, with Hf4C3O at 2.31 Å beneath it as cut"}, "method": {"name": "r²SCAN on a slab", "program": "dft", "known_error": "In our r²SCAN tests, work functions were 0.2 eV too low on average and up to 0.7 (37 faces of 16 crystals), and five elements' mean surface energies within 21% of measurement; compounds' are untested."}, "notes": ["The surface stress is rough: in our test on one face of a metal, it went from 0.8 to 1.9 N/m with the mesh and the thickness.", "The cut breaks 14.1 Hf–C (2.25 to 2.31 Å) and 4.7 Hf–O (2.37 Å) bonds per nm², for the two new faces together.", "The slab is bare and stoichiometric. A learned potential (PET-OMat) chose its cut and starting positions, from which r²SCAN relaxed it. A reconstruction may have been missed, and no other thickness was tried.", "The values leave out spin–orbit coupling."], "values": {"surface_energy_J_per_m2": 1.76, "work_function_eV": 2.84, "tensile_surface_stress_averaged_over_directions_N_per_m": 2.7, "outer_atoms_move_out_from_slab_middle_A": {"Hf": -0.11, "O": -0.09, "C": 0.02}}, "structure": {"cell": {"a": 6.551, "b": 9.218, "c": 3.261}, "sites": [["Hf", "4g", 0.2628, 0, 0], ["Hf", "4j", 0, 0.2538, 0.5], ["C", "2c", 0.5, 0, 0.5], ["C", "4e", 0.25, 0.25, 0], ["O", "2d", 0, 0, 0.5]], "relaxed_in": "r²SCAN", "starting_structure": "a calculated one from the Alexandria database", "slab": {"atoms": 40, "thickness_A": 11.6, "surface_cell": {"a": 6.53, "b": 6.53, "gamma": 89.8}}}, "ground_state": {"method": "r²SCAN", "program": "dft", "energy_above_hull_meV_per_atom": 27, "magnetic_order": "none"}, "run_times": {"this_property": ["The learned potential PET-OMat, first guess at the structure, which DFT may not use (8 atoms): 10 s on 4 vCPUs (AMD EPYC).", "The learned potential PET-OMat, screening and relaxations of candidate slabs, 3 runs (at most 112 atoms): from 19 s (1 face) to 1.7 min (13 faces) on 16 vCPUs, summing to 2.6 min.", "r²SCAN relaxation in a fixed cell (40 atoms, 36 k-points, cell with vacuum, 6 steps): 5 s on one H100 GPU.", "r²SCAN relaxation in a fixed cell, 2 runs (cell with vacuum, 6 steps): 42 s (24 atoms, 72 k-points) and 2.5 min (48 atoms, 42 k-points) on 16 vCPUs (AMD EPYC).", "r²SCAN single point, 3 runs: from 74 s (8 atoms, 2,349 k-points) to 3.5 min (40 atoms, 81 k-points, cell with vacuum) on 4 vCPUs (Intel Xeon 6975P-C), summing to 6.1 min.", "r²SCAN single point, 3 runs: from 38 s (16 atoms, 1,170 k-points) to 2.3 min (48 atoms, 90 k-points, cell with vacuum) on 16 vCPUs (AMD EPYC), summing to 3.7 min.", "Together these used 3.0 vCPU-hours and 5 s of an H100.", "These runs were for 3 cuts of its faces together."]}}